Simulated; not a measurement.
{"series": "Hf0.5Zr0.5O2 with 1 X on cation sites and 1 anion vacancy, in a cell of 32 formula units, as a (001) film at +1% strain", "what_changes": "the element X", "about": "These values are gathered from the members' own records, and the series may have further members that aren't given here. A pair of members is compared in the methods that have both. The methods disagree on it if two put it in opposite orders, each by more than any stated margin, and it's otherwise too close to tell if one is within that margin. Signs are counted likewise. A percentage is null where the mean size is within the margin. Agreement between methods doesn't show that they're right.", "quantities": [{"quantity": "the monoclinic (P2₁/c) phase's energy over that of the polar phase in the film's named orientation, in meV per formula unit", "methods_and_checks": ["DFT, from structures that the learned potential PET-MAD proposed. Each semilocal functional has its own relaxations, and any other method is a single point on those of r²SCAN+rVV10. A film is a bulk cell, strained from its own composition's stress-free polar phase. This phase takes its lowest orientation on that plane in r²SCAN+rVV10, while the polar one that it's set against isn't turned. The other methods mostly keep that orientation, which needn't be their lowest. The nearest checks against measurements follow, for r²SCAN+rVV10. The tetragonal phase's energy over the monoclinic's at 0 K, against the heats of that change in hot HfO2 and ZrO2: 28% too high on 2 values (mark 30%); the change is 98% off. This missed our marks. Whether the dopants with which one lab found a high remanent polarisation (Y, La, Sr, Ba, Nd, Sm and Er) favour polar over monoclinic HfO2, at 6.25%, more than those with a low one (Al, Ga, In, Mg, Co and Ni): 42 of 42 pairs go the right way. This met our marks. The order within either group wasn't tested. Which way HfO2's phases move with more Y, Sr, Ba, Mg or Ce, against experiment: 5 of 6 go the right way. This met our marks. The wrong one is Mg's."], "members": [{"member": "Sr", "r²SCAN+rVV10": -24.8, "r²SCAN": -37.3, "PBEsol": -41.2, "LDA": -31.1, "HSE06": -46.2}, {"member": "Mg", "r²SCAN+rVV10": -36.8, "r²SCAN": -49.0, "PBEsol": -52.8, "LDA": -43.0, "HSE06": -58.1}, {"member": "Ca", "r²SCAN+rVV10": -31.2, "r²SCAN": -44.0, "PBEsol": -47.8, "LDA": -37.9, "HSE06": -53.1}, {"member": "Ba", "r²SCAN+rVV10": -22.9, "r²SCAN": -34.6, "PBEsol": -38.4, "LDA": -28.8, "HSE06": -42.4}], "agreement": {"margin": 2.0, "all methods": {"on_each_member's_sign": {"agree": 4, "disagree": 0}, "on_each_pair's_order": {"agree": 5, "disagree": 0, "too_close_to_tell": 1}}, "r²SCAN against r²SCAN+rVV10": {"on_each_member's_sign": {"agree": 4, "disagree": 0}, "on_each_pair's_order": {"agree": 5, "disagree": 0, "too_close_to_tell": 1}, "mean_difference": -12.3, "mean_absolute_difference_as_percent_of_the_mean_size": 42.5, "mean_absolute_difference_in_changes_between_members_as_percent_of_their_mean_size": 7.5}, "PBEsol against r²SCAN+rVV10": {"on_each_member's_sign": {"agree": 4, "disagree": 0}, "on_each_pair's_order": {"agree": 5, "disagree": 0, "too_close_to_tell": 1}, "mean_difference": -16.1, "mean_absolute_difference_as_percent_of_the_mean_size": 55.7, "mean_absolute_difference_in_changes_between_members_as_percent_of_their_mean_size": 7.7}, "LDA against r²SCAN+rVV10": {"on_each_member's_sign": {"agree": 4, "disagree": 0}, "on_each_pair's_order": {"agree": 5, "disagree": 0, "too_close_to_tell": 1}, "mean_difference": -6.28, "mean_absolute_difference_as_percent_of_the_mean_size": 21.7, "mean_absolute_difference_in_changes_between_members_as_percent_of_their_mean_size": 5.2}, "HSE06 against r²SCAN+rVV10": {"on_each_member's_sign": {"agree": 4, "disagree": 0}, "on_each_pair's_order": {"agree": 5, "disagree": 0, "too_close_to_tell": 1}, "mean_difference": -21.0, "mean_absolute_difference_as_percent_of_the_mean_size": 72.7, "mean_absolute_difference_in_changes_between_members_as_percent_of_their_mean_size": 15.2}}}, {"quantity": "the tetragonal (P4₂/nmc) phase's energy over that of the polar phase in the film's named orientation, in meV per formula unit", "methods_and_checks": ["DFT, from structures that the learned potential PET-MAD proposed. Each semilocal functional has its own relaxations, and any other method is a single point on those of r²SCAN+rVV10. A film is a bulk cell, strained from its own composition's stress-free polar phase. This phase takes its lowest orientation on that plane in r²SCAN+rVV10, while the polar one that it's set against isn't turned. The other methods mostly keep that orientation, which needn't be their lowest. The nearest checks against measurements follow, for r²SCAN+rVV10. The tetragonal phase's energy over the monoclinic's at 0 K, against the heats of that change in hot HfO2 and ZrO2: 28% too high on 2 values (mark 30%); the change is 98% off. This missed our marks. Whether the dopants with which one lab found a high remanent polarisation (Y, La, Sr, Ba, Nd, Sm and Er) favour polar over monoclinic HfO2, at 6.25%, more than those with a low one (Al, Ga, In, Mg, Co and Ni): 42 of 42 pairs go the right way. This met our marks. The order within either group wasn't tested. Which way HfO2's phases move with more Y, Sr, Ba, Mg or Ce, against experiment: 5 of 6 go the right way. This met our marks. The wrong one is Mg's."], "members": [{"member": "Sr", "note": "Its own record lists a doubt. The cell that is listed as tetragonal is so only on average. It has distorted with the cell's own period, and only 26% of the Hf and Zr that could have eight bonds keep them. An undistorted tetragonal phase would lie higher. In r²SCAN, the tetragonal phase relaxed to a structure nearer to the monoclinic phase. In PBEsol, the tetragonal phase distorted past our own limits for counting it as that phase.", "r²SCAN+rVV10": 34.1, "LDA": 31.7, "HSE06": 25.5}, {"member": "Mg", "note": "Its own record lists a doubt. The cell that is listed as tetragonal is so only on average. It has distorted with the cell's own period, and only 55% of the Hf and Zr that could have eight bonds keep them. An undistorted tetragonal phase would lie higher.", "r²SCAN+rVV10": 44.8, "r²SCAN": 44.8, "PBEsol": 43.1, "LDA": 40.1, "HSE06": 44.5}, {"member": "Ca", "note": "No value, as the tetragonal phase relaxed to a structure nearer to the polar phase."}, {"member": "Ba", "note": "Its own record lists a doubt. The cell that is listed as tetragonal is so only on average. It has distorted with the cell's own period, and only 41% of the Hf and Zr that could have eight bonds keep them. An undistorted tetragonal phase would lie higher.", "r²SCAN": 57.4, "PBEsol": 54.4, "LDA": 54.7, "HSE06": 54.2}]}, {"quantity": "the best-oriented polar phase's energy over that of the polar phase in the film's named orientation, in meV per formula unit", "methods_and_checks": ["DFT, from structures that the learned potential PET-MAD proposed. Each semilocal functional has its own relaxations, and any other method is a single point on those of r²SCAN+rVV10. A film is a bulk cell, strained from its own composition's stress-free polar phase. This phase takes its lowest orientation on that plane in r²SCAN+rVV10, while the polar one that it's set against isn't turned. The other methods mostly keep that orientation, which needn't be their lowest. The nearest checks against measurements follow, for r²SCAN+rVV10. The tetragonal phase's energy over the monoclinic's at 0 K, against the heats of that change in hot HfO2 and ZrO2: 28% too high on 2 values (mark 30%); the change is 98% off. This missed our marks. Whether the dopants with which one lab found a high remanent polarisation (Y, La, Sr, Ba, Nd, Sm and Er) favour polar over monoclinic HfO2, at 6.25%, more than those with a low one (Al, Ga, In, Mg, Co and Ni): 42 of 42 pairs go the right way. This met our marks. The order within either group wasn't tested. Which way HfO2's phases move with more Y, Sr, Ba, Mg or Ce, against experiment: 5 of 6 go the right way. This met our marks. The wrong one is Mg's."], "members": [{"member": "Sr", "r²SCAN+rVV10": -5.7, "r²SCAN": -5.4, "PBEsol": -5.2, "LDA": -5.3, "HSE06": -4.5}, {"member": "Mg", "r²SCAN+rVV10": -5.6, "r²SCAN": -5.5, "PBEsol": -5.3, "LDA": -5.3, "HSE06": -4.4}, {"member": "Ca", "r²SCAN+rVV10": -5.7, "r²SCAN": -5.5, "PBEsol": -5.3, "LDA": -5.3, "HSE06": -4.7}, {"member": "Ba", "r²SCAN+rVV10": -5.7, "r²SCAN": -5.4, "PBEsol": -5.2, "LDA": -5.4, "HSE06": -4.1}], "agreement": {"margin": 2.0, "all methods": {"on_each_member's_sign": {"agree": 4, "disagree": 0}, "on_each_pair's_order": {"agree": 0, "disagree": 0, "too_close_to_tell": 6}}, "r²SCAN against r²SCAN+rVV10": {"on_each_member's_sign": {"agree": 4, "disagree": 0}, "on_each_pair's_order": {"agree": 0, "disagree": 0, "too_close_to_tell": 6}, "mean_difference": 0.225, "mean_absolute_difference_as_percent_of_the_mean_size": 4.0, "mean_absolute_difference_in_changes_between_members_as_percent_of_their_mean_size": null}, "PBEsol against r²SCAN+rVV10": {"on_each_member's_sign": {"agree": 4, "disagree": 0}, "on_each_pair's_order": {"agree": 0, "disagree": 0, "too_close_to_tell": 6}, "mean_difference": 0.425, "mean_absolute_difference_as_percent_of_the_mean_size": 7.5, "mean_absolute_difference_in_changes_between_members_as_percent_of_their_mean_size": null}, "LDA against r²SCAN+rVV10": {"on_each_member's_sign": {"agree": 4, "disagree": 0}, "on_each_pair's_order": {"agree": 0, "disagree": 0, "too_close_to_tell": 6}, "mean_difference": 0.35, "mean_absolute_difference_as_percent_of_the_mean_size": 6.2, "mean_absolute_difference_in_changes_between_members_as_percent_of_their_mean_size": null}, "HSE06 against r²SCAN+rVV10": {"on_each_member's_sign": {"agree": 4, "disagree": 0}, "on_each_pair's_order": {"agree": 0, "disagree": 0, "too_close_to_tell": 6}, "mean_difference": 1.25, "mean_absolute_difference_as_percent_of_the_mean_size": 22.0, "mean_absolute_difference_in_changes_between_members_as_percent_of_their_mean_size": null}}}, {"quantity": "the polar phase's gap, in eV", "methods_and_checks": ["DFT, from structures that the learned potential PET-MAD proposed. Each semilocal functional has its own relaxations, and any other method is a single point on those of r²SCAN+rVV10. A film is a bulk cell, strained from its own composition's stress-free polar phase. The gap counts a defect's level. The nearest checks against measurements follow. The HSE06 gap, against a film of Hf0.5Zr0.5O2: 6% too high on 1 value (mark 10%). This met our marks."], "members": [{"member": "Sr", "r²SCAN+rVV10": 3.99, "r²SCAN": 4.05, "PBEsol": 3.55, "LDA": 3.52, "HSE06": 5.11}, {"member": "Mg", "r²SCAN+rVV10": 4.07, "r²SCAN": 4.14, "PBEsol": 3.66, "LDA": 3.63, "HSE06": 5.23}, {"member": "Ca", "r²SCAN+rVV10": 3.93, "r²SCAN": 4.01, "PBEsol": 3.54, "LDA": 3.5, "HSE06": 5.08}, {"member": "Ba", "r²SCAN+rVV10": 4.24, "r²SCAN": 4.26, "PBEsol": 3.73, "LDA": 3.73, "HSE06": 5.32}], "agreement": {"margin": 0.03, "all methods": {"on_each_member's_sign": {"agree": 4, "disagree": 0}, "on_each_pair's_order": {"agree": 5, "disagree": 0, "too_close_to_tell": 1}}, "r²SCAN against r²SCAN+rVV10": {"on_each_member's_sign": {"agree": 4, "disagree": 0}, "on_each_pair's_order": {"agree": 6, "disagree": 0}, "mean_difference": 0.0575, "mean_absolute_difference_as_percent_of_the_mean_size": 1.4, "mean_absolute_difference_in_changes_between_members_as_percent_of_their_mean_size": 18.8}, "PBEsol against r²SCAN+rVV10": {"on_each_member's_sign": {"agree": 4, "disagree": 0}, "on_each_pair's_order": {"agree": 5, "disagree": 0, "too_close_to_tell": 1}, "mean_difference": -0.438, "mean_absolute_difference_as_percent_of_the_mean_size": 10.8, "mean_absolute_difference_in_changes_between_members_as_percent_of_their_mean_size": 38.6}, "LDA against r²SCAN+rVV10": {"on_each_member's_sign": {"agree": 4, "disagree": 0}, "on_each_pair's_order": {"agree": 5, "disagree": 0, "too_close_to_tell": 1}, "mean_difference": -0.463, "mean_absolute_difference_as_percent_of_the_mean_size": 11.4, "mean_absolute_difference_in_changes_between_members_as_percent_of_their_mean_size": 26.7}, "HSE06 against r²SCAN+rVV10": {"on_each_member's_sign": {"agree": 4, "disagree": 0}, "on_each_pair's_order": {"agree": 5, "disagree": 0, "too_close_to_tell": 1}, "mean_difference": 1.13, "mean_absolute_difference_as_percent_of_the_mean_size": 27.8, "mean_absolute_difference_in_changes_between_members_as_percent_of_their_mean_size": 26.7}}}, {"quantity": "the barrier to uniform reversal by the tetragonal structure, in meV per formula unit", "methods_and_checks": ["DFT, from structures that the learned potential PET-MAD proposed. Each semilocal functional has its own relaxations, and any other method is a single point on those of r²SCAN+rVV10. A film is a bulk cell, strained from its own composition's stress-free polar phase. A barrier is its top over the starting state, so it leaves out the larger climb from any lower structure on the way. Barriers have no measured values. The nearest checks against measurements follow, for r²SCAN+rVV10. The steepest slope of a uniform reversal's energy against its polarisation, on the route where it's least, against the coercive fields along c of (111) HfO2 films with Ce, Y or Zr: 7.7 times as large on 5 values (mark 50%). This missed our marks. Films switch by nuclei and moving walls."], "members": [{"member": "Sr", "r²SCAN+rVV10": 56.4, "r²SCAN": 54.0, "PBEsol": 54.1, "LDA": 53.6, "HSE06": 53.2}, {"member": "Mg", "note": "Its own record lists a doubt. In LDA the band by the tetragonal structure settled on another way than in r²SCAN+rVV10, so its top (46.9 meV per formula unit) isn't counted as this route's barrier.", "r²SCAN+rVV10": 49.2, "r²SCAN": 50.0, "PBEsol": 48.4, "HSE06": 48.3}, {"member": "Ca", "note": "Its own record lists a doubt. In r²SCAN the band by the tetragonal structure settled on another way than in r²SCAN+rVV10, so its top (48.9 meV per formula unit) isn't counted as this route's barrier. In PBEsol the band by the tetragonal structure settled on another way than in r²SCAN+rVV10, so its top (48.1 meV per formula unit) isn't counted as this route's barrier.", "r²SCAN+rVV10": 50.1, "LDA": 48.3, "HSE06": 45.7}, {"member": "Ba", "note": "Its own record lists a doubt. In r²SCAN the band by the tetragonal structure settled on another way than in r²SCAN+rVV10, so its top (49.9 meV per formula unit) isn't counted as this route's barrier. In PBEsol the band by the tetragonal structure settled on another way than in r²SCAN+rVV10, so its top (51.4 meV per formula unit) isn't counted as this route's barrier.", "r²SCAN+rVV10": 58.2, "LDA": 58.2, "HSE06": 51.4}], "agreement": {"margin": 2.0, "all methods": {"on_each_member's_sign": {"agree": 4, "disagree": 0}, "on_each_pair's_order": {"agree": 4, "disagree": 0, "too_close_to_tell": 2}}, "HSE06 against r²SCAN+rVV10": {"on_each_member's_sign": {"agree": 4, "disagree": 0}, "on_each_pair's_order": {"agree": 4, "disagree": 0, "too_close_to_tell": 2}, "mean_difference": -3.83, "mean_absolute_difference_as_percent_of_the_mean_size": 7.2, "mean_absolute_difference_in_changes_between_members_as_percent_of_their_mean_size": 56.8}, "LDA against r²SCAN+rVV10": {"on_each_member's_sign": {"agree": 3, "disagree": 0}, "on_each_pair's_order": {"agree": 2, "disagree": 0, "too_close_to_tell": 1}, "mean_difference": -1.53, "mean_absolute_difference_as_percent_of_the_mean_size": 2.8, "mean_absolute_difference_in_changes_between_members_as_percent_of_their_mean_size": 34.6}, "r²SCAN against r²SCAN+rVV10": {"on_each_member's_sign": {"agree": 2, "disagree": 0}, "on_each_pair's_order": {"agree": 1, "disagree": 0}, "mean_difference": -0.8, "mean_absolute_difference_as_percent_of_the_mean_size": 3.0, "mean_absolute_difference_in_changes_between_members_as_percent_of_their_mean_size": 44.4}, "PBEsol against r²SCAN+rVV10": {"on_each_member's_sign": {"agree": 2, "disagree": 0}, "on_each_pair's_order": {"agree": 1, "disagree": 0}, "mean_difference": -1.55, "mean_absolute_difference_as_percent_of_the_mean_size": 2.9, "mean_absolute_difference_in_changes_between_members_as_percent_of_their_mean_size": 20.8}}}, {"quantity": "the barrier to uniform reversal across the cation planes, in meV per formula unit", "methods_and_checks": ["DFT, from structures that the learned potential PET-MAD proposed. Each semilocal functional has its own relaxations, and any other method is a single point on those of r²SCAN+rVV10. A film is a bulk cell, strained from its own composition's stress-free polar phase. A barrier is its top over the starting state, so it leaves out the larger climb from any lower structure on the way. Barriers have no measured values. The nearest checks against measurements follow, for r²SCAN+rVV10. The steepest slope of a uniform reversal's energy against its polarisation, on the route where it's least, against the coercive fields along c of (111) HfO2 films with Ce, Y or Zr: 7.7 times as large on 5 values (mark 50%). This missed our marks. Films switch by nuclei and moving walls."], "members": [{"member": "Sr", "r²SCAN+rVV10": 149.2, "r²SCAN": 163.7, "PBEsol": 151.3, "LDA": 145.2, "HSE06": 181.1}, {"member": "Mg", "r²SCAN+rVV10": 147.5, "r²SCAN": 161.5, "PBEsol": 149.2, "LDA": 143.1, "HSE06": 178.3}, {"member": "Ca", "r²SCAN+rVV10": 152.6, "r²SCAN": 167.1, "PBEsol": 154.4, "LDA": 148.4, "HSE06": 184.8}, {"member": "Ba", "r²SCAN+rVV10": 147.4, "r²SCAN": 161.8, "PBEsol": 149.4, "LDA": 143.1, "HSE06": 179.3}], "agreement": {"margin": 2.0, "all methods": {"on_each_member's_sign": {"agree": 4, "disagree": 0}, "on_each_pair's_order": {"agree": 3, "disagree": 0, "too_close_to_tell": 3}}, "r²SCAN against r²SCAN+rVV10": {"on_each_member's_sign": {"agree": 4, "disagree": 0}, "on_each_pair's_order": {"agree": 3, "disagree": 0, "too_close_to_tell": 3}, "mean_difference": 14.4, "mean_absolute_difference_as_percent_of_the_mean_size": 9.6, "mean_absolute_difference_in_changes_between_members_as_percent_of_their_mean_size": 9.2}, "PBEsol against r²SCAN+rVV10": {"on_each_member's_sign": {"agree": 4, "disagree": 0}, "on_each_pair's_order": {"agree": 3, "disagree": 0, "too_close_to_tell": 3}, "mean_difference": 1.9, "mean_absolute_difference_as_percent_of_the_mean_size": 1.3, "mean_absolute_difference_in_changes_between_members_as_percent_of_their_mean_size": 8.1}, "LDA against r²SCAN+rVV10": {"on_each_member's_sign": {"agree": 4, "disagree": 0}, "on_each_pair's_order": {"agree": 3, "disagree": 0, "too_close_to_tell": 3}, "mean_difference": -4.23, "mean_absolute_difference_as_percent_of_the_mean_size": 2.8, "mean_absolute_difference_in_changes_between_members_as_percent_of_their_mean_size": 7.5}, "HSE06 against r²SCAN+rVV10": {"on_each_member's_sign": {"agree": 4, "disagree": 0}, "on_each_pair's_order": {"agree": 3, "disagree": 0, "too_close_to_tell": 3}, "mean_difference": 31.7, "mean_absolute_difference_as_percent_of_the_mean_size": 21.3, "mean_absolute_difference_in_changes_between_members_as_percent_of_their_mean_size": 24.3}}}, {"quantity": "the barrier on the lowest free path found, in meV per formula unit", "methods_and_checks": ["DFT, from structures that the learned potential PET-MAD proposed. Each semilocal functional has its own relaxations, and any other method is a single point on those of r²SCAN+rVV10. A film is a bulk cell, strained from its own composition's stress-free polar phase. A barrier is its top over the starting state, so it leaves out the larger climb from any lower structure on the way. On a free path the rows of atoms needn't reverse in step, so its barrier depends on the cell's size. The main method is r²SCAN+rVV10. The other methods have only the saddle that is highest in the main one. Barriers have no measured values. The nearest checks against measurements follow, for r²SCAN+rVV10. The steepest slope of a uniform reversal's energy against its polarisation, on the route where it's least, against the coercive fields along c of (111) HfO2 films with Ce, Y or Zr: 7.7 times as large on 5 values (mark 50%). This missed our marks. Films switch by nuclei and moving walls."], "members": [{"member": "Sr", "note": "Its own record lists a doubt. On the free path HSE06 has only a point at the r²SCAN+rVV10 top, and is much lower there. Its own top may lie elsewhere on that path and be higher.", "r²SCAN+rVV10": 30.2, "r²SCAN": 23.0, "PBEsol": 26.3, "LDA": 35.0, "HSE06": 20.4}, {"member": "Mg", "note": "Its own record lists a doubt. In PET-MAD the free path passes through a structure 41 meV per formula unit below both polar states. The barrier that is given counts from the start, and the climb out of that structure is larger. The structure found as the free path's top lies no higher than an end of its path in r²SCAN (9.8 meV per formula unit), PBEsol (12.4 meV per formula unit) and HSE06 (4.9 meV per formula unit), so it's no top there, and isn't given as a barrier. The free path's top lies at 1.07 eV a cell in PET-MAD and 0.71 in r²SCAN+rVV10, where an atom has moved 0.65 Å from the path. So the search is a poor guide here, and it wasn't tested that this saddle still joins the two states.", "r²SCAN+rVV10": 22.1, "LDA": 24.6}, {"member": "Ca", "note": "Its own record lists a doubt. In PET-MAD the free path passes through a structure 32 meV per formula unit below both polar states. The barrier that is given counts from the start, and the climb out of that structure is larger. On the free path HSE06 has only a point at the r²SCAN+rVV10 top, and is much lower there. Its own top may lie elsewhere on that path and be higher.", "r²SCAN+rVV10": 27.8, "r²SCAN": 21.3, "PBEsol": 25.0, "LDA": 33.4, "HSE06": 19.1}, {"member": "Ba", "note": "Its own record lists a doubt. In PET-MAD the free path passes through a structure 33 meV per formula unit below both polar states. The barrier that is given counts from the start, and the climb out of that structure is larger.", "r²SCAN+rVV10": 29.8, "r²SCAN": 29.7, "PBEsol": 27.2, "LDA": 30.0}]}, {"quantity": "the polarisation that reverses by the tetragonal structure, in μC/cm²", "methods_and_checks": ["DFT, from structures that the learned potential PET-MAD proposed. Each semilocal functional has its own relaxations, and any other method is a single point on those of r²SCAN+rVV10. A film is a bulk cell, strained from its own composition's stress-free polar phase. The nearest checks against measurements follow, for r²SCAN+rVV10. The polarisation by the tetragonal route, against spontaneous ones inferred from Y-doped HfO2 films: 12% off on 3 values (mark 20%). This met our marks. That polarisation, against √3 times the remanent one of (111) HfO2 films with Ce, Y or Zr: 2.1 times as large on 5 values (mark 20%); the changes are 46% off; 2 of 2 go the right way. This missed our marks. A remanent value counts only the part of a film that is polar and switches."], "members": [{"member": "Sr", "r²SCAN+rVV10": 45.3, "r²SCAN": 43.2, "PBEsol": 46.1, "LDA": 48.6}, {"member": "Mg", "r²SCAN+rVV10": 46.4, "r²SCAN": 44.3, "PBEsol": 47.1, "LDA": 49.6}, {"member": "Ca", "r²SCAN+rVV10": 45.7, "r²SCAN": 43.7, "PBEsol": 46.5, "LDA": 49.0}, {"member": "Ba", "r²SCAN+rVV10": 44.1, "r²SCAN": 41.9, "PBEsol": 45.3, "LDA": 47.5}], "agreement": {"margin": 0.3, "all methods": {"on_each_member's_sign": {"agree": 4, "disagree": 0}, "on_each_pair's_order": {"agree": 6, "disagree": 0}}, "r²SCAN against r²SCAN+rVV10": {"on_each_member's_sign": {"agree": 4, "disagree": 0}, "on_each_pair's_order": {"agree": 6, "disagree": 0}, "mean_difference": -2.1, "mean_absolute_difference_as_percent_of_the_mean_size": 4.6, "mean_absolute_difference_in_changes_between_members_as_percent_of_their_mean_size": 8.2}, "PBEsol against r²SCAN+rVV10": {"on_each_member's_sign": {"agree": 4, "disagree": 0}, "on_each_pair's_order": {"agree": 6, "disagree": 0}, "mean_difference": 0.875, "mean_absolute_difference_as_percent_of_the_mean_size": 1.9, "mean_absolute_difference_in_changes_between_members_as_percent_of_their_mean_size": 20.5}, "LDA against r²SCAN+rVV10": {"on_each_member's_sign": {"agree": 4, "disagree": 0}, "on_each_pair's_order": {"agree": 6, "disagree": 0}, "mean_difference": 3.3, "mean_absolute_difference_as_percent_of_the_mean_size": 7.3, "mean_absolute_difference_in_changes_between_members_as_percent_of_their_mean_size": 8.2}}}, {"quantity": "the polarisation that reverses across the cation planes, in μC/cm²", "methods_and_checks": ["DFT, from structures that the learned potential PET-MAD proposed. Each semilocal functional has its own relaxations, and any other method is a single point on those of r²SCAN+rVV10. A film is a bulk cell, strained from its own composition's stress-free polar phase. The nearest checks against measurements follow, for r²SCAN+rVV10. The polarisation by the tetragonal route, against spontaneous ones inferred from Y-doped HfO2 films: 12% off on 3 values (mark 20%). This met our marks. That polarisation, against √3 times the remanent one of (111) HfO2 films with Ce, Y or Zr: 2.1 times as large on 5 values (mark 20%); the changes are 46% off; 2 of 2 go the right way. This missed our marks. A remanent value counts only the part of a film that is polar and switches."], "members": [{"member": "Sr", "r²SCAN+rVV10": 66.3, "r²SCAN": 68.0, "PBEsol": 66.1, "LDA": 65.4}, {"member": "Mg", "r²SCAN+rVV10": 67.4, "r²SCAN": 69.0, "PBEsol": 67.0, "LDA": 66.4}, {"member": "Ca", "r²SCAN+rVV10": 67.0, "r²SCAN": 68.4, "PBEsol": 66.6, "LDA": 66.0}, {"member": "Ba", "r²SCAN+rVV10": 65.5, "r²SCAN": 67.3, "PBEsol": 65.3, "LDA": 64.5}], "agreement": {"margin": 0.3, "all methods": {"on_each_member's_sign": {"agree": 4, "disagree": 0}, "on_each_pair's_order": {"agree": 6, "disagree": 0}}, "r²SCAN against r²SCAN+rVV10": {"on_each_member's_sign": {"agree": 4, "disagree": 0}, "on_each_pair's_order": {"agree": 6, "disagree": 0}, "mean_difference": 1.62, "mean_absolute_difference_as_percent_of_the_mean_size": 2.4, "mean_absolute_difference_in_changes_between_members_as_percent_of_their_mean_size": 20.3}, "PBEsol against r²SCAN+rVV10": {"on_each_member's_sign": {"agree": 4, "disagree": 0}, "on_each_pair's_order": {"agree": 6, "disagree": 0}, "mean_difference": -0.3, "mean_absolute_difference_as_percent_of_the_mean_size": 0.5, "mean_absolute_difference_in_changes_between_members_as_percent_of_their_mean_size": 12.5}, "LDA against r²SCAN+rVV10": {"on_each_member's_sign": {"agree": 4, "disagree": 0}, "on_each_pair's_order": {"agree": 6, "disagree": 0}, "mean_difference": -0.975, "mean_absolute_difference_as_percent_of_the_mean_size": 1.5, "mean_absolute_difference_in_changes_between_members_as_percent_of_their_mean_size": 4.7}}}]}